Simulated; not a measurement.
{"fragment": "SiCl3", "formula": "SiCl3", "face": "IrSi(011)", "about": "Part of a network of reactions for the thermal atomic layer deposition of IrSi on itself. The slab was cut from the crystal at rev-vdW-DF2's lattice (a = 5.556, b = 3.295, c = 6.265 Å), and is 7.4 Å thick, with its lowest 50% of atoms held and Si outermost. In rev-vdW-DF2 it had the lowest surface energy, by only 1 to 3%, of 38 endings of 9 low-index faces that aren't polar, each in its smallest cell, at chemical potentials midway between those of the film's equilibria with its two neighbouring solids. In rev-vdW-DF2's tests of this slab with Cl, CO and an adatom, a finer k-mesh than the energies' moved an energy of adsorption by up to 0.03 eV (1.6%), and more held layers by 0.07 eV (4.1%), where the percentages are of those energies' mean size.", "method": "Plane-wave PAW DFT. rev-vdW-DF2 made the structures and vibrations, from starts that learned potentials proposed, and r²SCAN+rVV10, optB88-vdW and RPBE are single points on those structures. optB88-vdW is close kin to rev-vdW-DF2, so their agreement shows little, and RPBE has no dispersion, so it binds large fragments too weakly. A star marks what is adsorbed. Each fragment is alone in its cell on a clean face, where a film that grows is crowded and rough. Energies are electronic, with no zero-point energy unless they say so. The slab is Ir48Si48, with its lowest 48 atoms held, in a cell of 1.57 nm² by 22.5 Å, with a dipole correction. Its k-mesh is 2×2 shifted for structures and 2×2 shifted for energies, which are extrapolated from a Gaussian smearing of 0.2 eV. Each energy had a search for lower electronic states. rev-vdW-DF2's also tested for a magnet, and the other methods have spin only where it found one. Free molecules and solids were relaxed in rev-vdW-DF2 too, in cells and meshes of their own, and each method has one cutoff for them and the slab. Atoms count as bonded within 1.22 times the sum of their covalent radii plus 0.1 Å, and hollows of different stacking aren't told apart. Wavenumbers are with the slab held still, so by the reduced mass the stretch of a bond to one of its atoms is too low, by up to about half where that atom is much the lighter.", "search": "The learned potential PET-MAD relaxed 112 starts, which were made by docking it at random sites. It then tried 64 changes to the lowest. Another learned potential relaxed 144 more starts. DFT relaxed 5 of the proposed structures.", "known_errors": ["Against 9 binding energies of H, O and small molecules on Ru, Rh and Ir, derived from measurements, the mean absolute error was 0.33 eV (29% of the mean size) in rev-vdW-DF2, 0.49 (43%) in r²SCAN+rVV10, 0.33 (29%) in optB88-vdW and 0.29 (25%) in RPBE. In rev-vdW-DF2, all of them were too strong. RPBE's error is mostly that of NH₃ and two alkanes, which it binds too weakly or not at all. In rev-vdW-DF2, 7 differences between them of over 0.2 eV (0.61 on average) were 25% off, and 100% had the right sign. So rev-vdW-DF2 missed our pass mark (0.2 eV and 25%, with differences under 50% off and 85% right in sign). Trends between faces are barely tested. No measured case had a halogen, a precursor or a large ligand, or was on Mo or a compound.", "A random 75 early fragments were searched again, about three times as hard and from another seed. In rev-vdW-DF2 that found a state over 0.1 eV lower (3% of a mean formation energy) in 6 of them, by at most 0.8 eV. The larger ones among them had had about 50 to 65 starts on PET-MAD, where later ones have 112."], "first_starts_that_became_something_else_on_PET-MAD": {"SiCl2* + Cl*": 19}, "formation_energy_eV": {"reaction": "3 HCl(g) + SiH4(g) → SiCl3* + 3.5 H2(g)", "rev-vdW-DF2": -3.93, "r²SCAN+rVV10": -4.22, "optB88-vdW": -3.97, "RPBE": -2.68, "range": "1.54 eV, 42% of their mean size (0.29 eV without RPBE)", "signs": "agree"}, "in_rev-vdW-DF2": {"bonded": "Si to 1 Ir; Cl to 1 Si", "bonds_to_the_slab_Å": {"Si2–Ir(s)": [2.28], "Cl4–Si(s)": [2.39]}, "own_bonds_Å": {"Cl1–Si2": 2.09, "Si2–Cl3": 2.08, "Si2–Cl4": 2.29}, "bader_charge_e": 0.07, "bader_charges_e": {"Cl1": -0.72, "Si2": 2.2, "Cl3": -0.72, "Cl4": -0.69}, "work_function_eV": {"clean": 4.95, "with_it": 5.0}, "d_band_centre_of_the_bonded_atoms_when_clean_eV": -2.08, "largest_move_of_a_slab_atom_Å": 0.24, "wavenumbers_cm-1": "23 48 59 112 125 151 167 177 260 323 500 524", "poses_and_their_eV_above_it_on_the_structures_mesh": [["Si to 1 Ir; Cl to 1 Si", 0.0], ["Cl to 1 Si; Si to 1 Ir", 0.0], ["Si to 1 Ir; Cl to 1 Si", 0.24]], "structure_Å": "Cl1 0.00 0.00 2.84; Si2 0.97 1.42 1.66; Cl3 2.79 1.70 2.61; Cl4 -0.06 3.31 2.44; Ir(s) 0.55 1.46 -0.59; Si(s) -0.17 3.72 0.09"}, "doubts": ["Some of these results are doubtful; see the notes after them."], "notes_on_the_results": {"doubts": ["In DFT 1 of its 5 starts didn't stay whole, and the lowest of those became SiCl2* + Cl*, so this minimum may be a high and short-lived one, whose energy is no guide to how strongly the face binds it."]}, "run_times": ["a search for a fragment's poses with the learned potential PET-MAD (100 atoms): 386 s on 16 vCPUs (AMD EPYC).", "relaxations with a learned potential, and not DFT (100 atoms): 21 s on one shared H100.", "rev-vdW-DF2 relaxation of a slab, 6 runs (96 to 100 atoms): 55 to 432 s each on 16 vCPUs (AMD EPYC, Intel Xeon).", "rev-vdW-DF2 single point on a slab, with a search for lower electronic states, 3 runs (96 to 100 atoms): 24 to 249 s each on 16 vCPUs (AMD EPYC).", "r²SCAN+rVV10 single point on a slab, with a search for lower electronic states, 2 runs (96 to 100 atoms): 119 to 126 s each on 16 vCPUs (AMD EPYC).", "optB88-vdW single point on a slab, with a search for lower electronic states, 2 runs (96 to 100 atoms): 24 to 35 s each on 16 vCPUs (AMD EPYC).", "RPBE single point on a slab, with a search for lower electronic states, 2 runs (96 to 100 atoms): 22 to 84 s each on 16 vCPUs (AMD EPYC, Intel Xeon).", "rev-vdW-DF2 force constants of an adsorbate by finite differences in the DFT code (100 atoms): 451 s on 16 vCPUs (AMD EPYC)."]}